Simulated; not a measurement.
{"step": "Ti(N(CH3)2)3(Cp)* → Ti(CH3NCH2)(N(CH3)2)2(Cp)* + H*", "abbreviations": {"Cp": "cyclopentadienyl, C5H5"}, "face": "TiSi(210)", "about": "Part of a network of reactions for the thermal atomic layer deposition of TiSi on itself. The slab was cut from the crystal at rev-vdW-DF2's lattice (a = 6.520, b = 3.632, c = 4.994 Å), and is 8.2 Å thick, with its lowest 56% of atoms held and Si outermost. In rev-vdW-DF2 it had the lowest surface energy of 38 endings of 9 low-index faces that aren't polar, each in its smallest cell, at chemical potentials midway between those of the film's equilibria with its two neighbouring solids. In rev-vdW-DF2's tests of this slab with Cl, CO and an adatom, a finer k-mesh than the energies' moved an energy of adsorption by up to 0.005 eV (0.3%), a wider cell (where the site was the same) by 0.006 eV (0.4%), and more held layers by 0.03 eV (1.6%), where the percentages are of those energies' mean size.", "method": "Plane-wave PAW DFT in our DFT code. rev-vdW-DF2 made the structures and vibrations, from starts that learned potentials proposed, and r²SCAN+rVV10, optB88-vdW and RPBE are single points on those structures. optB88-vdW is close kin to rev-vdW-DF2, so their agreement shows little, and RPBE has no dispersion, so it binds large fragments too weakly. A star marks what is adsorbed. Each fragment is alone in its cell on a clean face, where a film that grows is crowded and rough. Energies are electronic, with no zero-point energy unless they say so. The slab is Ti64Si64, with its lowest 72 atoms held, in a cell of 1.95 nm² by 27.5 Å, with a dipole correction. Its k-mesh is 2×2 shifted for structures and 2×2 shifted for energies, which are extrapolated from a Gaussian smearing of 0.2 eV. Each energy had a search for lower electronic states. rev-vdW-DF2's also tested for a magnet, and the other methods have spin only where it found one. Wavenumbers are with the slab held still, so by the reduced mass the stretch of a bond to one of its atoms is too low, by up to about half where that atom is much the lighter. Reactants and products are each at their lowest found, and apart, from runs that aren't among those timed here. For a metal complex that any cycle doses, a whole silane, H2, O2, O3 and N2O, that is only among the forms in which it lands from the gas. Free molecules and solids were relaxed in rev-vdW-DF2 too, in cells and meshes of their own, and each method has one cutoff for them and the slab. Atoms count as bonded within 1.22 times the sum of their covalent radii plus 0.1 Å, and hollows of different stacking aren't told apart.", "search": "The learned potential PET-MAD began 18 scans and 40 guesses with the bonds half made, and refined the lowest, which it also tried at 24 other places. Another learned potential climbed from 32 copies of the lowest tops. DFT tried 2 of the lowest paths, and a lower one may exist. Moves between sites and conformers are taken to be faster than the step. One calculator jumped between all these structures, which is the likely cause of any warning on its trajectory's energy.", "known_errors": ["Against 15 barriers of small molecules on Ru, Rh, Ir and NiAl, derived from measurements (three are those of functionals that match molecular beams, one of them RPBE), the mean absolute error was 0.41 eV (46% of the mean size) in rev-vdW-DF2, 0.50 (55%) in r²SCAN+rVV10, 0.35 (39%) in optB88-vdW and 0.16 (18%) in RPBE. On average rev-vdW-DF2 put the 7 from the gas 0.56 eV (77%) too low, the 5 splittings on the surface 0.29 eV (31%) too low and the 3 recombinations 0.28 eV (22%) too high. In rev-vdW-DF2, 29 differences between them of over 0.2 eV (0.87 on average) were 58% off, and 86% had the right sign. So rev-vdW-DF2 missed our pass mark (0.2 eV and 25%, with differences under 50% off and 85% right in sign). RPBE met it. Trends between faces are barely tested. No measured case had a halogen, a precursor or a large ligand, or was on Mo or a silicide.", "In all 26 whole reactions that were checked against tabulated enthalpies (of metal halides, carbonyls and RuO₄), all four methods put the way from the gaseous precursor to the film too far uphill, by a mean 1.6 to 1.9 eV a molecule (47% to 57% of the mean size). Their spread doesn't show this error, and how it's shared among the steps is unknown.", "A random 162 steps were searched again on PET-MAD alone, about three times as hard and from another seed. In rev-vdW-DF2 its top was over 0.1 eV lower (about 14% of a typical barrier) in 24, and that much higher in 11. Only 10 of the lower ones were converged saddles that lead to the products, and those were at most 0.5 eV lower.", "As a test of the program alone, VASP made r²SCAN+rVV10 single points on the same structures for 1099 steps of smaller fragments without spin. Its barriers differed from our DFT code's by a mean 0.004 eV (0.6% of their mean size), and by at most 0.03."], "outcome": "The top is a saddle that was converged on DFT's forces, with a negative curvature along its mode. DFT relaxations from its two sides gave the structures before and after it. Those could stop at 0.05 eV/Å, so either may be a shelf and no true minimum.", "top_above_the_reactants_eV": {"rev-vdW-DF2": 0.77, "r²SCAN+rVV10": 0.82, "optB88-vdW": 0.84, "RPBE": 1.25, "range": "0.48 eV, 52% of their mean size (0.07 eV without RPBE)"}, "top_above_the_free_molecule_eV": {"rev-vdW-DF2": -0.41, "r²SCAN+rVV10": -0.45, "optB88-vdW": -0.5, "RPBE": 1.72, "range": "2.22 eV, 288% of their mean size (0.09 eV without RPBE)", "signs": "differ, but only by RPBE's"}, "reaction_energy_eV": {"rev-vdW-DF2": 0.04, "r²SCAN+rVV10": 0.06, "optB88-vdW": 0.14, "RPBE": 1.12, "range": "1.08 eV, 318% of their mean size (0.10 eV without RPBE)", "signs": "agree"}, "rates": {"about": "By transition-state theory, at kT/h over the highest in free energy of the top and the two sides, with no tunnelling, diffusion or count of equivalent paths. Where two fragments meet, a constant is per site, and is to be multiplied by both coverages. The adsorbate's atoms vibrate harmonically on a rigid slab, with imaginary modes and those under 50 cm⁻¹ raised to that, which understates the entropy of what is loosely bound.", "°C": [200, 300, 400], "forward": {"rev-vdW-DF2_zero_point_change_to_the_top_eV": -0.12, "rev-vdW-DF2_prefactor_over_the_top_at_300_°C_per_s": "1.2e+12", "log10_rate_constant_per_s": {"rev-vdW-DF2": [5.1, 6.4, 7.3], "r²SCAN+rVV10": [4.7, 6.0, 6.9], "optB88-vdW": [4.4, 5.8, 6.8], "RPBE": [-0.4, 1.6, 3.0], "range": [5.5, 4.8, 4.3], "range_without_RPBE": [0.7, 0.6, 0.5]}}, "backward": {"rev-vdW-DF2_zero_point_change_to_the_top_eV": -0.09, "rev-vdW-DF2_prefactor_over_the_top_at_300_°C_per_s": "1.3e+14", "log10_rate_constant_per_s": {"rev-vdW-DF2": [7.1, 8.4, 9.3], "r²SCAN+rVV10": [6.8, 8.1, 9.1], "optB88-vdW": [7.4, 8.7, 9.6], "RPBE": [13.0, 13.1, 13.1], "range": [6.2, 5.0, 4.0], "range_without_RPBE": [0.6, 0.6, 0.5]}}, "from_the_gas": {"about": "Of an ideal gas that is trapped at every collision, and then either leaves or takes this step, on 15 sites a nm².", "collisions_per_site_and_s_at_10_Pa": [5200.0, 4700.0, 4300.0], "log10_chance_per_collision": {"rev-vdW-DF2": [-2.3, -3.1, -3.6], "r²SCAN+rVV10": [-1.8, -2.7, -3.3], "optB88-vdW": [-1.4, -2.3, -3.0], "RPBE": [-25.4, -22.4, -20.3], "range": [24.0, 20.1, 17.3], "range_without_RPBE": [0.9, 0.8, 0.6]}}}, "in_rev-vdW-DF2": {"apart": {"Ti(N(CH3)2)3(Cp)*": "H to 1 Ti", "Ti(CH3NCH2)(N(CH3)2)2(Cp)*": "Ti to 1 Si; C to 2 Ti; H to 1 Ti; N to 1 Ti (×2)", "H*": "H to 1 Si and 2 Ti"}, "along_the_path": {"before": {"eV_against_the_top_on_the_structures_mesh": -0.75, "parting_C20–H21_Å": 1.11, "bonded": "N to 1 Ti"}, "top": {"eV_against_the_top_on_the_structures_mesh": 0.0, "parting_C20–H21_Å": 1.72, "bonded": "C to 1 Ti; H to 2 Ti; N to 1 Ti"}, "after": {"eV_against_the_top_on_the_structures_mesh": -0.05, "parting_C20–H21_Å": 2.08, "bonded": "C to 1 Ti; H to 1 Si and 2 Ti; N to 1 Ti"}}, "at_the_top": {"bonds_to_the_slab_Å": {"C20–Ti(s)": [2.31], "H21–Ti(s)": [1.8, 2.06], "N24–Ti(s)": [2.34]}, "own_bonds_Å": {"Ti1–N6": 1.94, "C2–N6": 1.45, "N6–C7": 1.45, "Ti1–N15": 1.91, "C11–N15": 1.44, "N15–C16": 1.46, "Ti1–N24": 2.16, "C20–N24": 1.41, "N24–C25": 1.49, "Ti1–C29": 2.4, "Ti1–C31": 2.38, "C29–C31": 1.42, "Ti1–C33": 2.37, "C31–C33": 1.42, "Ti1–C35": 2.41, "C33–C35": 1.42, "Ti1–C37": 2.43, "C29–C37": 1.42, "C35–C37": 1.41}, "bader_charge_e": -0.43, "bader_charges_e": {"Ti1": 1.88, "C2": 0.35, "N6": -1.08, "C7": 0.33, "C11": 0.36, "N15": -1.09, "C16": 0.29, "C20": 0.17, "N24": -1.17, "C25": 0.28, "C29": -0.13, "C31": -0.12, "C33": -0.16, "C35": -0.15, "C37": -0.13}, "work_function_eV": {"clean": 4.58, "with_it": 3.54}, "d_band_centre_of_the_bonded_atoms_when_clean_eV": 1.04, "largest_move_of_a_slab_atom_Å": 0.46, "wavenumbers_cm-1": "616i 40 46 55 65 70 81 91 101 130 134 150 159 170 187 194 206 215 219 234 253 258 261 267 275 293 328 341 354 369 383 396 419 509 544 568 576 593 600 768 787 800 807 833 833 879 881 897 924 941 986 1009 1016 1019 1037 1038 1056 1058 1059 1063 1066 1078 1107 1132 1137 1139 1162 1196 1224 1236 1252 1339 1365 1368 1375 1382 1386 1395 1405 1409 1415 1421 1425 1426 1431 1433 1437 1440 1443 1452 1454 1485 2679 2813 2842 2850 2886 2893 2897 2902 2924 2972 2986 2990 3006 3017 3032 3058 3084 3086 3111 3125 3135 3147", "structure_Å": "Ti1 0.00 0.00 3.54; C2 -1.13 1.15 6.10; H3 -2.16 1.25 6.51; H4 -0.45 1.00 6.97; H5 -0.85 2.10 5.62; N6 -1.05 0.05 5.16; C7 -1.40 -1.21 5.80; H8 -2.43 -1.17 6.20; H9 -1.35 -2.05 5.09; H10 -0.72 -1.44 6.65; C11 0.97 2.90 2.78; H12 0.70 3.35 1.79; H13 2.01 2.54 2.73; H14 0.92 3.75 3.48; N15 0.04 1.86 3.13; C16 -1.33 2.34 2.96; H17 -1.54 2.54 1.88; H18 -1.49 3.29 3.50; H19 -2.07 1.61 3.32; C20 -1.21 -2.46 2.10; H21 -1.38 -3.16 0.55; H22 -0.20 -2.83 2.29; H23 -1.99 -3.15 2.44; N24 -1.44 -1.09 2.36; C25 -2.84 -0.80 2.77; H26 -2.92 -0.71 3.86; H27 -3.52 -1.60 2.43; H28 -3.19 0.13 2.31; C29 2.25 0.34 4.31; H30 2.52 1.31 4.72; C31 1.69 -0.74 5.04; H32 1.48 -0.74 6.11; C33 1.44 -1.79 4.13; H34 0.99 -2.76 4.37; C35 1.85 -1.37 2.84; H36 1.81 -1.96 1.93; C37 2.36 -0.05 2.95; H38 2.74 0.55 2.13; Ti(s) -1.33 -1.43 0.04; Ti(s) -2.44 -4.28 -0.82"}}, "notes": ["Ti(N(CH3)2)3(Cp)* is taken as it lands from the gas, with no full bond from its Ti to the slab. A form with one may be much lower, and may be the one in which it lands on another face.", "Whatever has over nine atoms other than H is in a wider cell than the rest. Each energy is taken against its own cell's clean slab.", "In RPBE the reactant lies above the free molecule at this structure, so that method's rates here mean little."], "run_times": ["a search for a fragment's poses with the learned potential PET-MAD (166 atoms): 2,695 s on 16 vCPUs (Intel Xeon).", "a search for a step's saddles with the learned potential PET-MAD (166 atoms): 2,374 s on 16 vCPUs (Intel Xeon).", "rev-vdW-DF2 search for a saddle and its ends in our DFT code, with the learned potential PET-MAD choosing the steps (166 atoms): 4,920 s on 16 vCPUs (Intel Xeon).", "rev-vdW-DF2 relaxation of a slab in our DFT code (128 atoms): 98 s on 16 vCPUs (AMD EPYC).", "rev-vdW-DF2 single point on a slab in our DFT code, with a search for lower electronic states, 3 runs (128 to 166 atoms): 168 to 815 s each on 16 vCPUs (AMD EPYC, Intel Xeon).", "r²SCAN+rVV10 single point on a slab in our DFT code, with a search for lower electronic states, 2 runs (128 to 166 atoms): 274 to 363 s each on 16 vCPUs (AMD EPYC, Intel Xeon).", "optB88-vdW single point on a slab in our DFT code, with a search for lower electronic states, 2 runs (128 to 166 atoms): 109 to 154 s each on 16 vCPUs (AMD EPYC, Intel Xeon).", "RPBE single point on a slab in our DFT code, with a search for lower electronic states, 2 runs (128 to 166 atoms): 49 to 243 s each on 16 vCPUs (AMD EPYC, Intel Xeon).", "searches for saddles and their ends with a learned potential, and not DFT (166 atoms): 24 s on one shared H100.", "rev-vdW-DF2 force constants of an adsorbate by finite differences in our DFT code, 7 runs (166 atoms): 1,199 to 2,828 s each on 16 vCPUs (AMD EPYC, Intel Xeon)."]}